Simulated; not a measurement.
{"step": "Ta(CH3C(CH2)CH3)I4* → TaI4* + CH3C(CH2)CH3*", "face": "Al₃Ta(110)", "about": "Part of a network of reactions for the thermal atomic layer deposition of Al3Ta on itself. The slab was cut from the crystal at rev-vdW-DF2's lattice (a = 3.846, c = 8.550 Å), and is 8.1 Å thick, with its lowest 57% of atoms held and Al outermost. In rev-vdW-DF2 it had the lowest surface energy of 23 endings of 9 low-index faces that aren't polar, each in its smallest cell, at chemical potentials midway between those of the film's equilibria with its two neighbouring solids. In rev-vdW-DF2's tests of this slab with Cl, CO and an adatom, a finer k-mesh than the energies' moved an energy of adsorption by up to 0.01 eV (0.7%), a wider cell (where the site was the same) by 0.01 eV (0.6%), and more held layers by 0.04 eV (2.3%), where the percentages are of those energies' mean size.", "method": "Plane-wave PAW DFT in our DFT code. rev-vdW-DF2 made the structures and vibrations, from starts that learned potentials proposed, and r²SCAN+rVV10, optB88-vdW and RPBE are single points on those structures. optB88-vdW is close kin to rev-vdW-DF2, so their agreement shows little, and RPBE has no dispersion, so it binds large fragments too weakly. A star marks what is adsorbed. Each fragment is alone in its cell on a clean face, where a film that grows is crowded and rough. Energies are electronic, with no zero-point energy unless they say so. The slab is Al66Ta18, with its lowest 48 atoms held, in a cell of 1.40 nm² by 27.5 Å, with a dipole correction. Its k-mesh is 2×2 shifted for structures and 3×3 for energies, which are extrapolated from a Gaussian smearing of 0.2 eV. Each energy had a search for lower electronic states. rev-vdW-DF2's also tested for a magnet, and the other methods have spin only where it found one. Wavenumbers are with the slab held still, so by the reduced mass the stretch of a bond to one of its atoms is too low, by up to about half where that atom is much the lighter. Reactants and products are each at their lowest found, and apart, from runs that aren't among those timed here. Atoms count as bonded within 1.22 times the sum of their covalent radii plus 0.1 Å, and hollows of different stacking aren't told apart.", "search": "The learned potential PET-MAD began 32 scans, and refined the lowest, which it also tried at 24 other places. Another learned potential climbed from 32 copies of the lowest tops. DFT tried 3 of the lowest paths, and a lower one may exist. Moves between sites and conformers are taken to be faster than the step. One calculator jumped between all these structures, which is the likely cause of any warning on its trajectory's energy.", "known_errors": ["Against 15 barriers of small molecules on Ru, Rh, Ir and NiAl, derived from measurements (three are those of functionals that match molecular beams, one of them RPBE), the mean absolute error was 0.41 eV (46% of the mean size) in rev-vdW-DF2, 0.50 (55%) in r²SCAN+rVV10, 0.35 (39%) in optB88-vdW and 0.16 (18%) in RPBE. On average rev-vdW-DF2 put the 7 from the gas 0.56 eV (77%) too low, the 5 splittings on the surface 0.29 eV (31%) too low and the 3 recombinations 0.28 eV (22%) too high. In rev-vdW-DF2, 29 differences between them of over 0.2 eV (0.87 on average) were 58% off, and 86% had the right sign. So rev-vdW-DF2 missed our pass mark (0.2 eV and 25%, with differences under 50% off and 85% right in sign). RPBE met it. Trends between faces are barely tested. No measured case had a halogen, a precursor or a large ligand, or was on Mo or a silicide.", "In all 26 whole reactions that were checked against tabulated enthalpies (of metal halides, carbonyls and RuO₄), all four methods put the way from the gaseous precursor to the film too far uphill, by a mean 1.6 to 1.9 eV a molecule (47% to 57% of the mean size). Their spread doesn't show this error, and how it's shared among the steps is unknown.", "A random 162 steps were searched again on PET-MAD alone, about three times as hard and from another seed. In rev-vdW-DF2 its top was over 0.1 eV lower (about 14% of a typical barrier) in 24, and that much higher in 11. Only 10 of the lower ones were converged saddles that lead to the products, and those were at most 0.5 eV lower.", "As a test of the program alone, VASP made r²SCAN+rVV10 single points on the same structures for 1099 steps of smaller fragments without spin. Its barriers differed from our DFT code's by a mean 0.004 eV (0.6% of their mean size), and by at most 0.03."], "outcome": "The top is a saddle that was converged on DFT's forces, with a negative curvature along its mode. DFT relaxations from its two sides gave the structures before and after it. Those could stop at 0.05 eV/Å, so either may be a shelf and no true minimum.", "top_above_the_reactants_eV": {"rev-vdW-DF2": 0.2, "r²SCAN+rVV10": 0.4, "optB88-vdW": 0.18, "RPBE": 0.27, "range": "0.22 eV, 84% of their mean size (0.22 eV without RPBE)"}, "reaction_energy_eV": {"rev-vdW-DF2": -1.12, "r²SCAN+rVV10": -0.96, "optB88-vdW": -1.09, "RPBE": -1.47, "range": "0.51 eV, 44% of their mean size (0.16 eV without RPBE)", "signs": "agree"}, "rates": {"about": "By transition-state theory, at kT/h over the highest in free energy of the top and the two sides, with no tunnelling, diffusion or count of equivalent paths. Where two fragments meet, a constant is per site, and is to be multiplied by both coverages. The adsorbate's atoms vibrate harmonically on a rigid slab, with imaginary modes and those under 50 cm⁻¹ raised to that, which understates the entropy of what is loosely bound.", "°C": [200, 300, 400], "forward": {"rev-vdW-DF2_zero_point_change_to_the_top_eV": 0.01, "rev-vdW-DF2_prefactor_over_the_top_at_300_°C_per_s": "6.2e+12", "log10_rate_constant_per_s": {"rev-vdW-DF2": [10.5, 10.9, 11.2], "r²SCAN+rVV10": [8.4, 9.2, 9.7], "optB88-vdW": [10.7, 11.1, 11.4], "RPBE": [9.9, 10.4, 10.8], "range": [2.3, 1.9, 1.7], "range_without_RPBE": [2.3, 1.9, 1.7]}}, "backward": {"rev-vdW-DF2_zero_point_change_to_the_top_eV": -0.02, "rev-vdW-DF2_prefactor_over_the_top_at_300_°C_per_s": "6.3e+10", "log10_rate_constant_per_s": {"rev-vdW-DF2": [-3.0, -0.6, 1.0], "r²SCAN+rVV10": [-3.5, -1.0, 0.7], "optB88-vdW": [-2.5, -0.2, 1.4], "RPBE": [-7.4, -4.2, -2.0], "range": [4.9, 4.0, 3.4], "range_without_RPBE": [1.0, 0.8, 0.7]}}}, "in_rev-vdW-DF2": {"apart": {"Ta(CH3C(CH2)CH3)I4*": "Ta to 4 Al and 1 Ta; C to 1 Al (×2); I to 2 Al; I to 1 Al (×2)", "TaI4*": "Ta to 4 Al and 1 Ta; I to 2 Al (×2); I to 1 Al (×2)", "CH3C(CH2)CH3*": "no bond to the slab"}, "along_the_path": {"before": {"eV_against_the_top_on_the_structures_mesh": -0.1, "parting_Ta1–C2_Å": 2.52, "bonded": "Ta to 4 Al and 1 Ta; C to 1 Al (×2); I to 1 Al (×2); I to 2 Al"}, "top": {"eV_against_the_top_on_the_structures_mesh": 0.0, "parting_Ta1–C2_Å": 3.38, "bonded": "Ta to 4 Al and 1 Ta; C to 1 Al (×2); I to 1 Al; I to 2 Al (×2)"}, "after": {"eV_against_the_top_on_the_structures_mesh": -0.17, "parting_Ta1–C2_Å": 4.37, "bonded": "Ta to 4 Al and 1 Ta; C to 1 Al (×2); I to 2 Al (×2); I to 1 Al"}}, "at_the_top": {"bonds_to_the_slab_Å": {"Ta1–Al(s)": [2.79, 2.93, 3.08, 3.38], "Ta1–Ta(s)": [2.85], "C2–Al(s)": [2.06], "C5–Al(s)": [2.06], "I14–Al(s)": [2.65], "I15–Al(s)": [2.83, 3.03], "I17–Al(s)": [2.73, 2.88]}, "own_bonds_Å": {"C2–C5": 1.53, "C5–C6": 1.53, "C5–C10": 1.53, "Ta1–I14": 2.94, "Ta1–I15": 2.94, "Ta1–I16": 2.92, "Ta1–I17": 3.03}, "bader_charge_e": -2.66, "bader_charges_e": {"Ta1": 0.77, "C2": -0.64, "C5": -0.51, "C6": 0.01, "C10": 0.02, "I14": -0.58, "I15": -0.56, "I16": -0.47, "I17": -0.59}, "work_function_eV": {"clean": 4.01, "with_it": 4.79}, "d_band_centre_of_the_bonded_atoms_when_clean_eV": 0.47, "largest_move_of_a_slab_atom_Å": 0.31, "wavenumbers_cm-1": "22i 20 34 37 42 59 70 74 75 77 84 93 110 117 124 126 136 139 181 199 246 265 343 358 381 541 547 764 911 919 972 1005 1023 1072 1150 1189 1333 1347 1359 1415 1420 1428 1434 2877 2882 2913 2939 2964 2970 3004 3056", "structure_Å": "Ta1 0.00 0.00 1.62; C2 -2.63 -2.04 2.24; H3 -2.19 -3.00 2.58; H4 -2.29 -1.28 2.94; C5 -4.16 -2.07 2.17; C6 -4.73 -0.83 2.85; H7 -5.83 -0.83 2.86; H8 -4.38 -0.77 3.91; H9 -4.41 0.10 2.36; C10 -4.69 -3.35 2.83; H11 -5.79 -3.42 2.78; H12 -4.27 -4.25 2.36; H13 -4.40 -3.37 3.90; I14 -1.98 1.89 2.69; I15 1.97 1.96 2.59; I16 -0.22 -0.71 4.44; I17 2.35 -1.74 2.43; Ta(s) -0.54 0.12 -1.17; Al(s) 0.78 -2.18 0.06; Al(s) -1.97 2.26 0.07; Al(s) -1.90 -2.02 0.30; Al(s) 0.80 2.33 0.04; Al(s) -4.68 -2.07 0.18; Al(s) 3.54 2.24 0.02; Al(s) 3.54 -2.03 0.00"}}, "run_times": ["a search for a fragment's poses with the learned potential PET-MAD (101 atoms): 1,032 s on 16 vCPUs (AMD EPYC).", "a search for a step's saddles with the learned potential PET-MAD (101 atoms): 940 s on 16 vCPUs (AMD EPYC).", "rev-vdW-DF2 search for a saddle and its ends in our DFT code, with the learned potential PET-MAD choosing the steps, 2 runs (101 atoms): 1,424 to 1,441 s each on 16 vCPUs (AMD EPYC, Intel Xeon).", "rev-vdW-DF2 relaxation of a slab in our DFT code (84 atoms): 35 s on 16 vCPUs (AMD EPYC).", "rev-vdW-DF2 single point on a slab in our DFT code, with a search for lower electronic states, 3 runs (84 to 101 atoms): 17 to 1,110 s each on 16 vCPUs (AMD EPYC, Intel Xeon).", "r²SCAN+rVV10 single point on a slab in our DFT code, with a search for lower electronic states, 2 runs (84 to 101 atoms): 101 to 617 s each on 16 vCPUs (AMD EPYC, Intel Xeon).", "optB88-vdW single point on a slab in our DFT code, with a search for lower electronic states, 2 runs (84 to 101 atoms): 38 to 97 s each on 16 vCPUs (AMD EPYC, Intel Xeon).", "RPBE single point on a slab in our DFT code, with a search for lower electronic states, 2 runs (84 to 101 atoms): 43 to 63 s each on 16 vCPUs (AMD EPYC).", "searches for saddles and their ends with a learned potential, and not DFT (101 atoms): 34 s on one shared H100.", "rev-vdW-DF2 force constants of an adsorbate by finite differences in our DFT code, 3 runs (101 atoms): 664 to 1,708 s each on 16 vCPUs (AMD EPYC, Intel Xeon)."]}